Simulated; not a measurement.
{"material": "amorphous Sn₇₀Ga₂₅Ge₅ oxide", "family": "amorphous oxide semiconductors", "design": {"base": "Sn", "second": "Ga", "second_percent": 25, "third": "Ge", "third_percent": 5, "fourth": null, "fourth_percent": 0}, "nominal_atomic_percent": {"Ga": 8.7, "Ge": 1.74, "O": 65.22, "Sn": 24.35}, "method": "One cell of this glass, which learned potentials quenched from the melt and DFT then relaxed. One cell's values scatter about the glass's. Springs kept the hot anions from pairing. So fast a quench leaves more disorder than a real glass has, and the composition may really crystallise or unmix. VASP then calculated the cells in r²SCAN+rVV10 at one k-point, without spin. A cell counts as relaxed if no force is over 0.15 eV/Å. A learned potential proposes how the ions follow a strain or a field, and directions in which it slides are pinned. That can leave one cell's modulus a fifth too high. The moduli are Voigt's averages, an upper bound. Neighbours are counted within 1.32 times the cation's usual distance to its three nearest anions, and their means are over the cations. The mean bond length averages each kind of bond's median. The formation energy is from the elements' crystals and molecules, whose runs had their own cutoff and k-meshes, with no correction. The electrons' responses are plain r²SCAN's. The spectrum is of independent electrons on a finer mesh, with the empty bands raised by HSE06's shift. Tauc's line is fitted where α is 30,000 to 200,000 per cm, and no gap is given where it ends well below the cells' lowest transitions. The index is at 633 nm, from ε∞ in a finite field, with that spectrum's dispersion.", "check_against_measurements": {"summary": "Against measurements on dense films and bulk glasses of oxides and oxynitrides, this method's mean error, and its root-mean-square error in a change, were: density 1% low and 5% (45 cases); Young's modulus 18% low and 21% (29 cases); index 1% high and 3% (34 cases); dielectric constant κ 3% low and 37% (76 cases); Tauc gap 13% low and 23% (31 cases, and 1 with no value). Over amorphous materials of all sorts, they were 1% high and 2% for 50 bond lengths, and 1% high and 13% for 53 coordination numbers. No formation energy or thermal conductivity was compared.", "properties": {"density": {"bar": "met", "least_change_taken_as_resolved": "12%"}, "Young's modulus": {"bar": "missed, with an error in a change of 21% (23% among films), against a bar of 11% and 64% for predicting no change", "least_change_taken_as_resolved": "26%"}, "refractive index": {"bar": "missed, with an error in a change of 4.1% among films, against a bar of 3.5% and 19% for predicting no change", "least_change_taken_as_resolved": "7%"}, "dielectric constant κ": {"bar": "missed, with an error in a change of 37% (45% among films), against a bar of 15% and 90% for predicting no change", "least_change_taken_as_resolved": "57%"}, "mean bond length": {"bar": "missed, with an error in a change of 2.7% among films, against a bar of 2% and 22% for predicting no change", "least_change_taken_as_resolved": "4%"}, "mean coordination number": {"bar": "missed, with an error in a change of 13% (15% among films), against a bar of 10% and 69% for predicting no change", "least_change_taken_as_resolved": "17%"}}}, "atoms_in_the_cell": {"Ga": 10, "Ge": 1, "O": 65, "Sn": 24}, "density_g_per_cm3": 6.366, "youngs_modulus_gpa": 143.265, "mean_coordination": 5.6, "mean_bond_length_angstrom": 2.025, "formation_energy_ev_per_atom": -1.817, "bulk_modulus_gpa": 127.365, "shear_modulus_gpa": 54.576, "failures": [], "structure_from_the_learned_potential": {"cubic_cell_side_angstrom": 10.679, "positions_angstrom": {"Ga": [[6.858, 7.186, 6.961], [8.401, 2.61, 9.222], [7.986, 4.299, 1.175], [9.664, 0.018, 10.586], [7.702, 1.158, 1.624], [8.656, 7.957, 9.22], [6.813, 3.59, 3.674], [6.421, 0.645, 4.55], [6.423, 9.535, 10.312], [7.618, 10.342, 7.468]], "Ge": [[9.198, 5.908, 3.993]], "O": [[6.258, 9.656, 3.308], [4.445, 7.018, 2.438], [9.743, 9.184, 3.925], [7.971, 3.503, 7.53], [2.624, 5.157, 2.45], [8.881, 10.251, 5.968], [5.955, 10.092, 8.618], [1.638, 5.0, 5.294], [7.545, 4.007, 10.079], [3.748, 6.802, 5.043], [9.259, 6.875, 5.551], [0.202, 5.634, 3.304], [2.549, 6.458, 7.793], [5.013, 1.316, 3.477], [1.512, 2.46, 0.478], [10.147, 7.53, 10.356], [0.536, 10.614, 0.963], [0.244, 5.315, 8.004], [5.439, 7.041, 8.215], [6.961, 5.484, 6.198], [2.433, 3.745, 8.991], [3.387, 0.916, 9.147], [9.136, 7.031, 2.385], [0.742, 10.41, 6.331], [5.637, 8.221, 5.963], [9.872, 4.669, 0.764], [4.38, 3.162, 0.778], [2.984, 0.489, 1.354], [7.118, 2.858, 2.006], [8.09, 6.224, 8.516], [1.322, 2.757, 6.613], [8.148, 4.75, 3.175], [4.614, 9.12, 0.627], [8.641, 10.144, 1.621], [4.025, 3.937, 6.318], [10.44, 8.149, 7.866], [5.038, 4.188, 3.546], [3.312, 9.407, 6.983], [6.191, 0.365, 0.813], [6.424, 5.423, 1.165], [7.961, 8.509, 7.489], [8.82, 1.661, 0.188], [2.238, 8.55, 9.958], [3.744, 9.413, 3.73], [10.248, 2.924, 8.831], [9.569, 4.487, 5.242], [7.94, 1.034, 3.622], [6.242, 2.719, 5.241], [10.394, 2.265, 3.097], [7.03, 7.732, 10.376], [1.39, 8.116, 5.097], [7.133, 7.287, 3.832], [8.634, 1.086, 8.101], [8.362, 9.743, 9.72], [3.534, 1.018, 5.794], [1.412, 5.798, 10.53], [6.217, 0.166, 6.253], [4.189, 6.083, 10.654], [5.22, 4.508, 8.761], [9.902, 1.974, 5.632], [5.337, 2.131, 8.062], [1.144, 0.195, 3.767], [2.254, 2.682, 3.729], [0.386, 0.236, 9.1], [1.647, 7.621, 2.045]], "Sn": [[8.122, 8.7, 2.841], [4.483, 4.935, 1.743], [9.773, 0.517, 4.29], [1.376, 1.48, 2.197], [2.011, 10.621, 10.246], [4.169, 2.886, 9.57], [0.978, 7.113, 8.986], [2.163, 4.51, 7.164], [6.213, 5.913, 9.865], [0.507, 3.336, 4.731], [0.664, 3.904, 10.157], [0.067, 6.459, 1.329], [4.701, 10.524, 2.115], [2.074, 6.464, 3.886], [10.595, 1.335, 7.44], [3.985, 7.531, 6.948], [5.235, 7.9, 4.028], [10.178, 8.672, 5.956], [9.042, 5.145, 7.078], [4.572, 0.327, 7.475], [4.035, 2.724, 4.649], [6.041, 3.813, 7.016], [2.363, 10.027, 5.144], [3.3, 7.627, 0.835]]}}, "structure_relaxed_by_dft": {"cubic_cell_side_angstrom": 10.672, "positions_angstrom": {"Ga": [[6.87, 7.175, 6.938], [8.387, 2.611, 9.214], [7.982, 4.297, 1.184], [9.658, 0.019, 10.569], [7.696, 1.159, 1.618], [8.65, 7.947, 9.227], [6.81, 3.59, 3.681], [6.422, 0.656, 4.558], [6.415, 9.527, 10.315], [7.609, 10.327, 7.476]], "Ge": [[9.173, 5.925, 3.99]], "O": [[6.256, 9.637, 3.302], [4.453, 7.015, 2.439], [9.735, 9.168, 3.911], [7.965, 3.498, 7.518], [2.614, 5.161, 2.451], [8.873, 10.244, 5.955], [5.928, 10.061, 8.615], [1.635, 4.996, 5.288], [7.525, 4.007, 10.075], [3.753, 6.79, 5.047], [9.251, 6.876, 5.559], [0.196, 5.647, 3.308], [2.558, 6.458, 7.787], [5.006, 1.314, 3.475], [1.499, 2.459, 0.476], [10.154, 7.539, 10.354], [0.538, 10.598, 0.97], [0.252, 5.321, 8.003], [5.451, 7.038, 8.214], [6.948, 5.468, 6.178], [2.431, 3.737, 8.984], [3.375, 0.918, 9.138], [9.116, 7.023, 2.356], [0.745, 10.406, 6.33], [5.643, 8.226, 5.956], [9.872, 4.669, 0.763], [4.371, 3.162, 0.781], [2.987, 0.498, 1.353], [7.095, 2.855, 2.008], [8.096, 6.208, 8.515], [1.318, 2.757, 6.605], [8.144, 4.746, 3.172], [4.608, 9.112, 0.632], [8.626, 10.123, 1.589], [4.022, 3.93, 6.313], [10.454, 8.151, 7.861], [5.026, 4.184, 3.551], [3.312, 9.395, 6.983], [6.175, 0.372, 0.815], [6.415, 5.423, 1.172], [7.978, 8.495, 7.477], [8.826, 1.674, 0.19], [2.247, 8.55, 9.943], [3.742, 9.401, 3.737], [10.24, 2.935, 8.811], [9.563, 4.49, 5.238], [7.939, 1.021, 3.607], [6.24, 2.706, 5.243], [10.378, 2.266, 3.082], [7.03, 7.721, 10.389], [1.385, 8.109, 5.098], [7.149, 7.271, 3.849], [8.627, 1.087, 8.093], [8.34, 9.747, 9.694], [3.533, 1.019, 5.792], [1.417, 5.798, 10.524], [6.208, 0.161, 6.258], [4.183, 6.078, 10.643], [5.208, 4.51, 8.751], [9.889, 1.973, 5.621], [5.346, 2.123, 8.064], [1.145, 0.198, 3.768], [2.245, 2.681, 3.722], [0.389, 0.243, 9.094], [1.649, 7.63, 2.046]], "Sn": [[8.117, 8.69, 2.824], [4.479, 4.934, 1.748], [9.768, 0.512, 4.284], [1.372, 1.478, 2.194], [2.011, 10.613, 10.243], [4.169, 2.886, 9.563], [0.991, 7.115, 8.978], [2.169, 4.508, 7.155], [6.211, 5.905, 9.86], [0.496, 3.339, 4.72], [0.663, 3.906, 10.145], [0.076, 6.457, 1.332], [4.693, 10.512, 2.123], [2.066, 6.469, 3.893], [10.585, 1.34, 7.43], [3.998, 7.526, 6.948], [5.243, 7.886, 4.029], [10.166, 8.668, 5.959], [9.049, 5.133, 7.08], [4.565, 0.326, 7.475], [4.024, 2.719, 4.643], [6.037, 3.806, 7.01], [2.364, 10.019, 5.143], [3.299, 7.619, 0.837]]}}, "run_times": ["melt and quench on the learned potential PET-MAD-S 1.6 (with VASP's single points, to correct its pressure), 6 runs (98 to 103 atoms): 3,420 to 4,332 s each on 16 vCPUs (AMD EPYC).", "r²SCAN+rVV10 relaxation in VASP, 6 runs (98 to 103 atoms): 648 to 915 s each on 16 vCPUs (AMD EPYC, Intel Xeon).", "r²SCAN response to a field in VASP, 4 runs (98 to 103 atoms): 2,563 to 3,970 s each on 16 vCPUs (AMD EPYC).", "r²SCAN+rVV10 force constants in VASP, 4 runs (98 to 103 atoms): 1,371 to 1,844 s each on 16 vCPUs (AMD EPYC, Intel Xeon).", "r²SCAN+rVV10 elastic constants in VASP, 6 runs (98 to 103 atoms): 1,871 to 3,719 s each on 16 vCPUs (AMD EPYC, Intel Xeon).", "HSE06 levels in VASP, 4 runs (98 to 103 atoms): 389 to 451 s each on 16 vCPUs (AMD EPYC, Intel Xeon).", "r²SCAN optical spectrum in VASP, 4 runs (98 to 103 atoms): 1,431 to 1,935 s each on 16 vCPUs (AMD EPYC, Intel Xeon).", "r²SCAN response to a field in VASP (again, by damped steps, as the Born charges had missed their sum rule) (98 atoms): 3,745 s on 16 vCPUs (Intel Xeon)."]}